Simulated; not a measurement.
{"formula": "Ra2CoReO6", "space_group": "Fm-3m", "property": "band gap", "method": {"name": "HSE06, without phonons or spin–orbit coupling", "program": "dft", "known_error": "In our tests on 44 magnetic insulators of 3d metals, HSE06 missed the measured gap, mostly an edge of absorption, by 0.7 eV on average, and was usually too wide."}, "notes": ["The least direct gap is taken within one spin.", "HSE06's band edges were sought on its k-mesh, at points where the ground state's bands lie at or near their edges, and where its own levels pointed to a narrower gap. So a place that symmetry doesn't fix is usually taken from those bands, and is only rough.", "HSE06 with spin–orbit coupling isn't set up here for magnets.", "Spin–orbit coupling, which is left out, may change this gap.", "An atomic sphere holds only a third to three quarters of a 4d or 5d ion's spin.", "Coordinates of k are in the reciprocal axes of the conventional cell.", "The remaining notes are on the crystal's structure and ground state.", "Nearly all the compounds of Ra from which the hull is built are copies of like elements' compounds, so a missing competing phase is likelier than usual.", "The ground state's two gaps alone don't show whether spin–orbit coupling has inverted the bands.", "The magnetic orders were compared without spin–orbit coupling, which is strong on Re, and can change which is lowest.", "r²SCAN+U can choose the wrong magnetic order, or give one to a crystal that really has none."], "caution": "Some of these results are doubtful; see the notes after them.", "structure": {"cell": {"a": 8.218}, "sites": [["Ra", "8c", 0.25, 0.25, 0.25], ["Co", "4a", 0, 0, 0], ["Re", "4b", 0.5, 0.5, 0.5], ["O", "24e", 0.265, 0, 0]], "relaxed_in": "r²SCAN+U (U = 2.3 eV on Co)", "starting_structure": "a guess, made by putting other elements into another crystal's structure, with its cell estimated from like compounds, by learned potentials and a fit to DFT's volumes"}, "values": {"band_gap_eV": 1.24, "gap_type": "indirect, but nearly direct", "valence_top_at": "near k = (0.83, 0.5, 0)", "conduction_bottom_at": "W", "least_direct_gap_eV": 1.25, "least_direct_gap_at": "W", "band_gap_with_spin_orbit_eV": null, "sizes_of_the_largest_moments_within_atomic_spheres_μB": {"Co": 2.67, "Re": 0.43}}, "ground_state": {"method": "r²SCAN+U", "program": "dft", "energy_above_hull_meV_per_atom": 31, "band_gap_eV": 0.08, "band_gap_with_spin_orbit_eV": 0.07, "magnetic_order": "ferrimagnetic"}, "notes_on_the_results": {"notes": ["At their nearest, the two edges' k-points lie 0.13 Å⁻¹ apart.", "Both edges belong to the minority spin.", "HSE06 can hold up moments and open a false gap in a compound of a 4d or 5d metal that is really a metal, as many ruthenates and molybdates are.", "The remaining notes are on the crystal's structure and ground state.", "The lowest calculated mixture of competing phases rests on the fitted energy of Co, with which that metal's compounds are usually off by 0.1 eV for each of its atoms, and seldom by over 0.3. Alloys and other metal-rich compounds of Co are left out in r²SCAN+U, and one of them might lower the mixture."]}, "run_times": {"this_property": ["HSE06 single point with band energies, 2 runs (10 atoms, 4×4×4 k-mesh, spin-polarised): 41 s (bands at 7 k-points) and 64 s (bands at 5 k-points) on 16 vCPUs (Intel Xeon)."]}}